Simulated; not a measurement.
{"formula": "Li8NbO6", "space_group": "P-1", "property": "orbital make-up of the electronic states", "method": {"name": "r²SCAN, with Löwdin's projections of the states", "program": "our DFT code", "known_error": "In our tests on 61 crystals, our DFT code and VASP agreed within 0.05 eV on a centre and 1 point on a share nine times in ten, but another choice of orbitals often changes a share by 10 to 60% of itself, and typically moves a centre by 0.1 eV, or by 0.3 for an early metal's d and 0.7 for a metal's p."}, "notes": ["Our DFT code projects the states on free atoms' orbitals, made orthogonal by Löwdin's method, and our own script averages over energy, so counts and shares are approximate.", "A shell's centre is the mean energy of the middle 80% of its filled states, over all its element's atoms, and its marks are the means around their 10% and 90% points. Its count includes its share of the bonds, so a formally empty shell has one too.", "What a shell has below the lowest energy that is counted, as in the 2s bands of N, O and F, is left out, so its count can be short.", "Energies are from the valence-band top, and states are counted down to −12 eV. A shell may have gaps between its marks, so its centre is a mean and needn't be a level. Weight in a distant band can pull a mark far out, and the centre too.", "The shares of the highest filled and the lowest empty state are means over any states that are degenerate with them. Those within 0.3 eV can differ, since a flatter band nearby can outweigh that state.", "The rest of the states lies in shells that aren't named, such as most elements' outer s, or in no orbital, as between the atoms. Most metals' empty p shells aren't projected on, so their neighbours' counts and shares take in part of that weight.", "The remaining notes are on the crystal's structure and ground state.", "r²SCAN can choose the wrong magnetic order, or give one to a crystal that really has none."], "caution": "The crystal's structure or ground state is in some doubt; see the notes after the results.", "structure": {"cell": {"a": 5.332, "b": 5.453, "c": 5.923, "alpha": 91.19, "beta": 115.77, "gamma": 118.99}, "sites": [["Li", "2i", 0.1283, 0.2356, 0.637], ["Li", "2i", 0.263, 0.496, 0.3671], ["Li", "2i", 0.2999, 0.6317, 0.9748], ["Li", "2i", 0.4117, 0.8973, 0.6461], ["Nb", "1a", 0, 0, 0], ["O", "2i", 0.1298, 0.9057, 0.754], ["O", "2i", 0.1564, 0.7628, 0.2437], ["O", "2i", 0.4812, 0.3912, 0.2403]], "relaxed_in": "r²SCAN", "starting_structure": "a calculated one from the Materials Project"}, "values": {"filled_shells": {"Nb 4d": {"electrons_per_atom": 2.9, "centre_eV": -5.23, "lower_mark_eV": -7.1, "upper_mark_eV": -0.1}, "O 2p": {"electrons_per_atom": 5.3, "centre_eV": -5.24, "lower_mark_eV": -6.8, "upper_mark_eV": -4.1}}, "shares_within_0.3_eV_of_the_valence_band_top_percent": {"Nb 4d": 71, "O 2p": 24, "the rest": 6}, "shares_within_0.3_eV_of_the_conduction_band_bottom_percent": {"Nb 4d": 73, "O 2p": 20, "the rest": 7}, "shares_of_the_highest_filled_state_percent": {"Nb 4d": 70, "O 2p": 25, "the rest": 5}, "shares_of_the_lowest_empty_state_percent": {"Nb 4d": 72, "O 2p": 17, "the rest": 10}}, "ground_state": {"method": "r²SCAN", "program": "our DFT code", "energy_above_hull_meV_per_atom": 57, "magnetic_order": "antiferromagnetic"}, "notes_on_the_results": {"notes": ["The remaining notes are on the crystal's structure and ground state.", "Without a U, the gap in r²SCAN of a compound with moments on an open d shell can be several times too narrow."]}, "run_times": {"this_property": ["Our DFT code, r²SCAN single point with density of states (30 atoms, 144 k-points, 792-point k-mesh for the density of states, spin-polarised): 73 s on 16 vCPUs (AMD EPYC)."]}}